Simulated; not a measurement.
{"formula": "AgP2O6", "space_group": "Cmcm", "property": "lattice thermal conductivity", "of": {"temperature_K": 600}, "method": {"name": "the phonons' Boltzmann equation with three-phonon, four-phonon and isotope scattering but none by spins, and wave-like tunnelling between branches, on forces from r²SCAN", "program": "The DFT code, phono3py 4.13 and FourPhonon 1.3, with our own scripts for the force constants and the isotopes' scattering", "known_error": "In our test of r²SCAN near 300 K on 7 crystals with such strongly damped phonons, it was typically a factor of 1.4 from the measured value, and mostly too low. None of those was a metal or a magnet, or held hydrogen. Our tests used an earlier version of our scripts."}, "notes": ["The crystal is taken as perfectly ordered, and any mixing of its elements on one kind of site, as in a solid solution, would usually lower the conductivity, and greatly if their masses differ widely.", "The conductivity is a mean over directions, for the perfect lattice as it is at 0 K, whether or not that survives to this temperature.", "The force constants were fitted to the forces in 40 randomly displaced supercells, with Born charges found by perturbation theory with PBEsol+U, on the crystal as relaxed in that, with a U of 5 eV on Ag.", "The forces are those of the antiferromagnetic state that was calculated, at 0 K. Heat that the spins carry is left out, and so is their scattering of phonons. That scattering would lower the lattice's part, above all where the spins are disordered. In our test at 300 K, MnF₂, MnO and MnTe, and NiO and Fe₂O₃ with a U, came out at 0.7 to 1.4 times their measured conductivities, but Cr₂O₃ at 3.4 times.", "The strongest bonds set the cubic forces' share, which says little of a loosely held atom.", "The carriers' medians are weighted by the heat that each mode carries, and that of the free path needn't be the product of the other two. These medians follow whichever modes still carry the heat, so more scattering can raise them.", "The carriers' speed along a direction is only its part that way, and the figures that name no direction are of the mean.", "Branches are counted from the lowest at each wavevector.", "The phonons' mesh has 450 wavevectors, and a listed mode's share of the heat is that of all its equivalent wavevectors together. The modes nearest Γ also stand for the longer waves that the mesh misses, so their shares, and those of the lowest frequencies, depend on the mesh. The four-phonon rates are sampled at random, so the lifetime and share of a mode that is scattered mostly that way can be far off.", "Tunnelling between branches is in the conductivity, and is left out of the shares of the heat and of the medians.", "An element's sites are numbered in the order in which the structure lists them.", "The heat capacity and the diffusivity too are the vibrations' alone.", "Wavevectors q are in the reciprocal axes of the conventional cell.", "The remaining notes are on the crystal's structure and ground state.", "r²SCAN can choose the wrong magnetic order, or give one to a crystal that really has none."], "caution": "Some of these results are doubtful; see the notes after them.", "values": {"conductivity_W_per_m_K": 2.8, "conductivity_by_axis_W_per_m_K": {"a": 1.8, "b": 2.0, "c": 4.7}, "isotopically_pure_conductivity_W_per_m_K": 2.8, "conductivity_in_100_nm_grains_W_per_m_K": 2.7, "conductivity_by_axis_within_one_100_nm_grain_W_per_m_K": {"a": 1.7, "b": 1.9, "c": 4.6}, "frequency_below_which_heat_is_carried_in_100_nm_grains_cm-1": {"50%": 138, "90%": 550}, "percent_of_heat_by_the_lowest_three_branches_in_100_nm_grains": 29, "lattice_thermal_diffusivity_mm2_per_s": 1.0, "isochoric_heat_capacity_MJ_per_m3_K": 2.82, "heat_carriers": {"median_free_path_nm": 2.6, "median_speed_km_per_s": 3.0, "median_lifetime_ps": 0.67, "percent_of_heat_capacity_that_carries_half_the_heat": 5.9}, "heat_carriers_along_the_best_direction": {"median_speed_km_per_s": 3.1, "median_lifetime_ps": 0.5, "percent_of_heat_capacity_that_carries_half_the_heat": 4.0}, "heat_carriers_along_the_worst_direction": {"median_speed_km_per_s": 2.1, "median_lifetime_ps": 1.3, "percent_of_heat_capacity_that_carries_half_the_heat": 1.3}, "frequency_below_which_heat_is_carried_cm-1": {"50%": 126, "90%": 541}, "percent_of_heat_by_frequency_cm-1": {"0 to 100": 40, "100 to 200": 28, "200 to 300": 12, "300 to 400": 3, "400 to 500": 6, "500 to 600": 3, "600 to 700": 0, "700 to 800": 2, "800 to 900": 1, "900 to 1000": 4, "over 1000": 3}, "percent_of_heat_by_branch": {"1": 13, "2": 10, "3": 9, "4": 2, "5": 2, "6": 5, "7 to 54": 59}, "modes_that_carry_the_most_heat": [{"branch": 3, "at": "q = (1/5, 1/5, 1/9)", "equivalent_wavevectors": 8, "frequency_cm-1": 64, "speed_km_per_s": 4.0, "lifetime_ps": 3.9, "percent_of_heat": 1.3}, {"branch": 1, "at": "q = (1/5, 1/5, 0)", "equivalent_wavevectors": 4, "frequency_cm-1": 25, "speed_km_per_s": 3.0, "lifetime_ps": 11, "percent_of_heat": 1.1}, {"branch": 2, "at": "q = (1/5, 1/5, 0)", "equivalent_wavevectors": 4, "frequency_cm-1": 27, "speed_km_per_s": 2.7, "lifetime_ps": 11, "percent_of_heat": 1.0}, {"branch": 3, "at": "q = (0, 1/5, 1/9)", "equivalent_wavevectors": 4, "frequency_cm-1": 56, "speed_km_per_s": 4.0, "lifetime_ps": 4.5, "percent_of_heat": 0.9}, {"branch": 1, "at": "q = (0, 1/5, 1/9)", "equivalent_wavevectors": 4, "frequency_cm-1": 27, "speed_km_per_s": 3.5, "lifetime_ps": 5.7, "percent_of_heat": 0.8}, {"branch": 3, "at": "q = (1/5, 0, 1/9)", "equivalent_wavevectors": 4, "frequency_cm-1": 45, "speed_km_per_s": 4.0, "lifetime_ps": 4.6, "percent_of_heat": 0.8}, {"branch": 6, "at": "q = (1/5, 3/5, 1/9)", "equivalent_wavevectors": 8, "frequency_cm-1": 95, "speed_km_per_s": 5.8, "lifetime_ps": 1.4, "percent_of_heat": 0.8}, {"branch": 7, "at": "q = (3/5, 2/5, 1/9)", "equivalent_wavevectors": 8, "frequency_cm-1": 103, "speed_km_per_s": 6.7, "lifetime_ps": 1.0, "percent_of_heat": 0.8}], "heat_capacity_weighted_anharmonic_linewidth_percent_of_frequency": 4.6, "that_linewidth_without_four_phonon_scattering_percent": 2.7, "cubic_forces_at_classical_thermal_displacements_percent_of_harmonic": 20, "four_phonon_percent_of_heat_carrying_phonons_scattering": 37, "tunnelling_percent_of_conductivity": 21}, "structure": {"cell": {"a": 10.102, "b": 9.009, "c": 4.985}, "sites": [["Ag", "4c", 0, 0.115, 0.25], ["P", "8g", 0.2176, 0.4134, 0.25], ["O", "8e", 0.3452, 0, 0], ["O", "8g", 0.1346, 0.9259, 0.25], ["O", "8g", 0.1655, 0.2589, 0.25]], "relaxed_in": "r²SCAN", "starting_structure": "a calculated one from the Open Quantum Materials Database"}, "ground_state": {"method": "r²SCAN", "program": "dft", "energy_above_hull_meV_per_atom": 0, "magnetic_order": "antiferromagnetic"}, "notes_on_the_results": {"notes": ["The Born charges and ε∞ were averaged over the lattice's symmetry, which moved the charges by up to 3% of the largest one.", "The isotopes' scattering is by Tamura's formula, with each atom's density of modes from our own sum over 18,518 wavevectors, in place of phono3py's widths.", "The conductivity would be 77% higher without four-phonon scattering, and 2% lower in the relaxation-time approximation. The rise without four-phonon scattering is more than those collisions' share suggests, partly since it rests on modes with little other scattering, which are sampled coarsely.", "Our own correction for the longest sound waves, which phono3py's mesh samples poorly, gives 4% of the conductivity.", "The grains' walls are taken to scatter every phonon. The conductivity in grains includes 0.58 W/(m K) of tunnelling, which was calculated again with the walls' scattering added to the modes' widths. The values by axis within one grain include tunnelling.", "Tunnelling isn't calculated again for the mean values without four-phonon scattering and with one isotope of each element, but is held at 0.58 W/(m K).", "By the fitted force constants, the lowest optical mode at Γ is 63 cm⁻¹, with 76% of its kinetic energy on O (64% on O1 and 11% on O2) and 24% on P; and the lowest mode of the waves that double the cell, at the zone-boundary point q = (1, 0, 0), is 15 cm⁻¹, moving the atoms mostly along c, with 62% of its kinetic energy on O (22% on O3 and 21% on O2) and 38% on P. Under 40 cm⁻¹ the fit can be off by tens of cm⁻¹, and can hide a weak instability. A mode can be low because its atoms are heavy, so these shares needn't show which atom is held most loosely.", "At 600 K its phonons are strongly damped. Heat then also shifts their frequencies, which is left out, and can change the value by a third or more.", "In its harmonic spectrum, by frozen waves, a mode at Γ or on the zone's boundary is too soft, beside the calculation's noise, to be sure of its frequency or that it's real.", "The remaining notes are on the crystal's structure and ground state.", "The crystal's relaxation began in space group C2/c with 18 atoms in the primitive cell, and ended within 0.03 Å of the higher symmetry of space group Cmcm.", "Without a U, the gap in r²SCAN of a compound with moments on an open d shell can be several times too narrow."]}, "run_times": {"this_property": ["Drawing of randomly displaced supercells: 2 s on 4 vCPUs (AMD EPYC).", "r²SCAN single point, 44 runs (spin-polarised): from 34 s (108 atoms, 8 k-points) to 2.6 min (180 atoms, 9 k-points) on 16 vCPUs (AMD EPYC), summing to 43 min.", "PBEsol+U single point, 2 runs (36 atoms, 24 k-points, spin-polarised): 23 to 28 s each on 4 vCPUs (AMD EPYC).", "PBEsol+U single point (36 atoms, 90 k-points, spin-polarised): 25 s on 16 vCPUs (AMD EPYC).", "PBEsol+U search for the lowest filling of the orbitals (36 atoms, 6 k-points, spin-polarised, light settings): 18 s on 4 vCPUs (AMD EPYC).", "PBEsol+U relaxation (36 atoms, 24 k-points, spin-polarised, 12 steps): 32 s on 16 vCPUs (AMD EPYC).", "PBEsol+U single point with band energies, 2 runs (36 atoms, 90 k-points, spin-polarised): 31 s (bands at 41 k-points) and 52 s (bands at 75 k-points) on 16 vCPUs (AMD EPYC).", "PBEsol+U DFPT permittivity and Born charges with their ground state (36 atoms, 54 k-points, 128-point k-mesh for the density and further k-points of its own for the field's response, spin-polarised): 4.5 min on 32 vCPUs (AMD EPYC).", "phono3py and FourPhonon, phonon Boltzmann transport with three-phonon scattering and randomly sampled four-phonon processes, after a fit of force constants to given forces (18 atoms, 450 three-phonon q-points): 5.1 min on 16 vCPUs (AMD EPYC).", "Together these used 16 vCPU-hours."]}}